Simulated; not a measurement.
{"material": "Au(001) on Bi₂O₃(010) (bismite structure)", "family": "metal films on oxides and halides", "design": {"metal": "Au(001)", "substrate": "Bi2O3(010)"}, "interface": "Au(001) on Bi₂O₃(010) (bismite structure)", "metal_structure": "fcc", "model": "A clean film on a clean face, at 0 K. It is strained to a common cell with at least six of its atoms to a layer, and never to a smaller one or a multiple of that, even where the two lattices match, so it usually meets the face at many different sites. The work of adhesion is the work to part them, or twice the metal's surface energy if that is less. The contact angle follows from it by the Young–Dupré equation.", "method": "r²SCAN+rVV10 with PAW at 450 eV, in the DFT code. The learned potential PET-MAD searched for the face's reconstruction and the film's placing, and DFT relaxed the lowest that it found, with the ceramic's lower half held and the film's outer layers rigid. There is no dipole correction. Each material's crystal and surface energy, and an insulator's band edges, were calculated once beforehand, and aren't among this design's timed runs.", "check_against_measurements": {"summary": "The work of adhesion was compared with published wetting, mostly read at second hand (Harding 1970, Ogino 1973, Li 1992, Gladkikh 2015, and others). Nearly all is of liquid drops, whose works were divided by 0.78, the median ratio of the liquids' measured tensions to the calculated surface energies. On 46 pairs, changes were 0.73 J/m² off, against 0.84 for predicting none, but changes of substrate alone were no better than predicting none, and Fe, Co and Ni on silica came out about 1 J/m² too low. So the least change is supported only for a change of metal. A single contact angle, fitted to all pairs, does better, at 0.60. Pairs that reacted in the laboratory were left out, though some are allowed here, such as Ti on MgO. The angle was not scored, and the height and the barrier are unchecked. Three pairs that were found later, on Y₂O₃ and BaTiO₃, were missed by 0.4 to 0.6 J/m², and leave those figures nearly as they are. Only 16 of the listed crystals were compared, so the rest are unchecked, as are films of Sb, Bi and compounds.", "properties": {"work of adhesion": {"bar": "missed, with an error in a change of 0.73 J/m² where at most 0.45 was allowed, and 73% of signs right where 80% were needed", "least_change_taken_as_resolved": "0.8 J/m²"}}, "failed": {"a work of adhesion's change between two substrates": "an error in a change of 0.68 J/m², against a bar of 0.45 and 0.60 for predicting no change"}}, "warnings": ["There is no spin–orbit coupling, which weakens the bonds of metallic bismuth, and lowers the conduction edge of a compound of lead or bismuth."], "work_of_adhesion_J_per_m2": 0.68, "work_to_part_J_per_m2": 0.68, "work_to_part_before_sides_relax_J_per_m2": 0.77, "work_to_part_by_PET_MAD_J_per_m2": 0.28, "given_back_as_sides_relax_J_per_m2": {"film": 0.03, "ceramic": 0.06}, "contact_angle_degrees": 121, "metal_surface_energy_J_per_m2": 1.39, "ceramic_surface_energy_mean_of_both_faces_J_per_m2": 0.48, "first_layer_above_highest_ceramic_atom_angstrom": 2.34, "first_layer_to_nearest_ceramic_atom": {"Au–O": {"least_angstrom": 2.28, "mean_angstrom": 3.42, "film_atoms": 10, "film_atoms_near_the_least": 2, "near_means_within_angstrom": 0.35}, "Au–Bi": {"least_angstrom": 2.86, "mean_angstrom": 3.46, "film_atoms": 10, "film_atoms_near_the_least": 2, "near_means_within_angstrom": 0.35}}, "in_the_top_angstrom_of_a_cell_of_the_bare_face": "1 O and 1 Bi", "area_angstrom2": 80.5, "film_principal_strains": [0.01, -0.052], "angle_as_laid_between_film_shortest_in_plane_bond_and_face_shortest_repeat_degrees": 0.0, "k_mesh": [4, 2, 1], "electron_barrier_with_HSE06_edges_eV": 1.68, "ceramic_HSE06_gap_on_its_mesh_eV": 3.32, "barrier_range_over_the_middle_atoms_eV": 0.11, "barrier_definition": "The bulk's HSE06 conduction edge, lined up on the electrostatic potential at the slab's middle atoms, less the slab's r²SCAN+rVV10 Fermi level. The range is the span of those atoms' line-ups. That span is between single sites of a thin, relaxed slab, and isn't the mean's error. In 173 test designs the innermost atoms alone moved the mean by at most about 0.25 eV.", "bulk_HSE06_and_r2SCAN_edges_seconds_on_16_CPUs": 382, "crystals": ["Bi₂O₃ is indexed in P21/c, with a = 5.855 Å, b = 8.078 Å, c = 7.450 Å, β = 112.7°, as DFT relaxed it. It started from the Crystallography Open Database's entry 1526458, which PET-MAD relaxed first."], "structure_relaxed_by_PET_MAD": {"cell_angstrom": [[-2.259, 5.402, 0.0], [-12.641, -5.402, 0.0], [0.0, 0.0, 35.164]], "elements": ["O", "O", "Bi", "Bi", "O", "O", "Bi", "Bi", "O", "O", "O", "O", "Bi", "Bi", "O", "O", "Bi", "Bi", "O", "O", "O", "O", "Bi", "Bi", "O", "O", "Bi", "Bi", "O", "O", "O", "O", "Bi", "Bi", "O", "O", "Bi", "Bi", "O", "O", "O", "O", "Bi", "Bi", "O", "O", "Bi", "Bi", "O", "O", "O", "O", "Bi", "Bi", "O", "O", "Bi", "Bi", "O", "O", "O", "O", "Bi", "Bi", "O", "O", "Bi", "Bi", "O", "O", "O", "O", "Bi", "Bi", "O", "O", "Bi", "Bi", "O", "O", "Au", "Au", "Au", "Au", "Au", "Au", "Au", "Au", "Au", "Au", "Au", "Au", "Au", "Au", "Au", "Au", "Au", "Au", "Au", "Au", "Au", "Au", "Au", "Au", "Au", "Au", "Au", "Au", "Au", "Au", "Au", "Au", "Au", "Au", "Au", "Au", "Au", "Au", "Au", "Au"], "positions_angstrom": [[-3.211, 4.052, 5.5], [-8.402, -1.35, 5.5], [-2.568, -0.028, 5.571], [-10.019, -0.028, 5.571], [-1.508, 1.498, 6.56], [-8.958, 1.498, 6.56], [-6.741, 2.473, 6.684], [-11.932, -2.929, 6.684], [-4.314, 1.366, 6.834], [-9.505, -4.035, 6.834], [-3.136, -1.137, 7.316], [-10.586, -1.137, 7.316], [-2.823, 3.065, 7.325], [-8.014, -2.336, 7.325], [-5.839, -1.447, 7.411], [-13.289, -1.447, 7.411], [-4.737, 0.155, 8.508], [-12.188, 0.155, 8.508], [-6.564, 1.534, 8.543], [-11.755, -3.868, 8.543], [-2.799, 1.45, 9.518], [-10.25, 1.45, 9.518], [-1.083, 0.109, 9.622], [-8.533, 0.109, 9.622], [-4.46, 3.967, 10.712], [-9.65, -1.435, 10.712], [-6.643, 2.938, 10.757], [-11.834, -2.463, 10.757], [-6.852, -1.268, 10.879], [-14.303, -1.268, 10.879], [-0.595, 1.24, 11.366], [-8.046, 1.24, 11.366], [-3.114, 2.457, 11.454], [-8.305, -2.944, 11.454], [-5.283, 1.427, 11.466], [-10.474, -3.975, 11.466], [-6.388, -0.121, 12.61], [-13.838, -0.121, 12.61], [-4.65, -1.495, 12.72], [-12.1, -1.495, 12.72], [-3.178, 3.907, 13.604], [-8.362, -1.497, 13.652], [-2.681, -0.133, 13.719], [-10.125, -0.115, 13.758], [-1.545, 1.424, 14.832], [-9.001, 1.424, 14.871], [-6.842, 2.452, 14.902], [-12.024, -2.938, 14.886], [-4.33, 1.235, 14.984], [-11.767, 1.239, 15.004], [-3.131, -1.273, 15.452], [-10.576, -1.275, 15.477], [-2.9, 2.933, 15.552], [-8.078, -2.446, 15.586], [-5.944, -1.434, 15.612], [-13.38, -1.428, 15.614], [-4.821, 0.126, 16.732], [-12.272, 0.116, 16.741], [-6.529, 1.509, 16.868], [-11.729, -3.903, 16.856], [-2.864, 1.441, 17.771], [-10.295, 1.399, 17.959], [-1.048, 0.084, 17.766], [-8.504, 0.066, 17.986], [-4.394, 3.89, 18.87], [-9.59, -1.51, 19.089], [-6.538, 3.007, 19.045], [-11.763, -2.391, 19.066], [-6.862, -1.302, 19.198], [-14.328, -1.217, 18.948], [-0.622, 1.294, 19.464], [-7.974, 1.279, 19.634], [-3.022, 2.411, 19.653], [-8.243, -3.022, 19.835], [-5.189, 1.439, 19.712], [-10.492, -3.971, 19.824], [-6.257, -0.03, 20.835], [-13.974, -0.048, 20.744], [-4.532, -1.378, 20.968], [-12.336, -1.506, 20.969], [-13.398, 0.831, 23.444], [-10.949, 2.007, 23.243], [-8.442, 3.04, 23.354], [-5.85, 4.037, 23.08], [-16.001, -0.21, 23.269], [-14.535, 3.426, 23.157], [-12.1, 4.709, 23.319], [-9.603, 5.802, 23.443], [-6.991, 6.783, 23.323], [-17.139, 2.461, 23.229], [-15.316, 1.707, 25.416], [-12.795, 2.796, 25.441], [-10.263, 3.862, 25.467], [-7.699, 4.925, 25.447], [-5.186, 5.993, 25.421], [-14.174, -1.059, 25.43], [-11.648, 0.045, 25.47], [-9.152, 1.18, 25.49], [-6.582, 2.265, 25.459], [-4.087, 3.338, 25.375], [-13.482, 0.89, 27.614], [-10.954, 1.971, 27.614], [-8.426, 3.051, 27.614], [-5.898, 4.131, 27.614], [-16.011, -0.19, 27.614], [-14.612, 3.591, 27.614], [-12.084, 4.672, 27.614], [-9.556, 5.752, 27.614], [-7.028, 6.832, 27.614], [-17.14, 2.511, 27.614], [-15.312, 1.701, 29.664], [-12.783, 2.781, 29.664], [-10.255, 3.861, 29.664], [-7.727, 4.942, 29.664], [-5.199, 6.022, 29.664], [-14.182, -1.0, 29.664], [-11.654, 0.08, 29.664], [-9.125, 1.161, 29.664], [-6.597, 2.241, 29.664], [-4.069, 3.321, 29.664]]}, "structure_relaxed_by_DFT": {"cell_angstrom": [[-2.259, 5.402, 0.0], [-12.641, -5.402, 0.0], [0.0, 0.0, 35.164]], "elements": ["O", "O", "Bi", "Bi", "O", "O", "Bi", "Bi", "O", "O", "O", "O", "Bi", "Bi", "O", "O", "Bi", "Bi", "O", "O", "O", "O", "Bi", "Bi", "O", "O", "Bi", "Bi", "O", "O", "O", "O", "Bi", "Bi", "O", "O", "Bi", "Bi", "O", "O", "O", "O", "Bi", "Bi", "O", "O", "Bi", "Bi", "O", "O", "O", "O", "Bi", "Bi", "O", "O", "Bi", "Bi", "O", "O", "O", "O", "Bi", "Bi", "O", "O", "Bi", "Bi", "O", "O", "O", "O", "Bi", "Bi", "O", "O", "Bi", "Bi", "O", "O", "Au", "Au", "Au", "Au", "Au", "Au", "Au", "Au", "Au", "Au", "Au", "Au", "Au", "Au", "Au", "Au", "Au", "Au", "Au", "Au", "Au", "Au", "Au", "Au", "Au", "Au", "Au", "Au", "Au", "Au", "Au", "Au", "Au", "Au", "Au", "Au", "Au", "Au", "Au", "Au"], "positions_angstrom": [[-3.211, 4.052, 5.5], [-8.402, -1.35, 5.5], [-2.568, -0.028, 5.571], [-10.019, -0.028, 5.571], [-1.508, 1.498, 6.56], [-8.958, 1.498, 6.56], [-6.741, 2.473, 6.684], [-11.932, -2.929, 6.684], [-4.314, 1.366, 6.834], [-9.505, -4.035, 6.834], [-3.136, -1.137, 7.316], [-10.586, -1.137, 7.316], [-2.823, 3.065, 7.325], [-8.014, -2.336, 7.325], [-5.839, -1.447, 7.411], [-13.289, -1.447, 7.411], [-4.737, 0.155, 8.508], [-12.188, 0.155, 8.508], [-6.564, 1.534, 8.543], [-11.755, -3.868, 8.543], [-2.799, 1.45, 9.518], [-10.25, 1.45, 9.518], [-1.083, 0.109, 9.622], [-8.533, 0.109, 9.622], [-4.46, 3.967, 10.712], [-9.65, -1.435, 10.712], [-6.643, 2.938, 10.757], [-11.834, -2.463, 10.757], [-6.852, -1.268, 10.879], [-14.303, -1.268, 10.879], [-0.595, 1.24, 11.366], [-8.046, 1.24, 11.366], [-3.114, 2.457, 11.454], [-8.305, -2.944, 11.454], [-5.283, 1.427, 11.466], [-10.474, -3.975, 11.466], [-6.388, -0.121, 12.61], [-13.838, -0.121, 12.61], [-4.65, -1.495, 12.72], [-12.1, -1.495, 12.72], [-3.193, 3.891, 13.622], [-8.378, -1.51, 13.652], [-2.674, -0.136, 13.724], [-10.118, -0.126, 13.745], [-1.556, 1.416, 14.855], [-9.011, 1.414, 14.882], [-6.85, 2.451, 14.886], [-12.032, -2.94, 14.876], [-4.334, 1.23, 14.977], [-11.778, 1.234, 14.987], [-3.142, -1.27, 15.458], [-10.59, -1.27, 15.471], [-2.913, 2.924, 15.563], [-8.098, -2.467, 15.588], [-5.941, -1.434, 15.602], [-13.383, -1.427, 15.6], [-4.832, 0.114, 16.722], [-12.282, 0.11, 16.726], [-6.535, 1.493, 16.835], [-11.728, -3.906, 16.832], [-2.852, 1.447, 17.797], [-10.274, 1.455, 17.893], [-1.055, 0.091, 17.788], [-8.499, 0.092, 17.921], [-4.377, 3.919, 18.932], [-9.573, -1.472, 19.06], [-6.532, 3.025, 19.034], [-11.743, -2.392, 19.033], [-6.848, -1.266, 19.097], [-14.315, -1.231, 18.943], [-0.586, 1.293, 19.474], [-7.979, 1.287, 19.583], [-3.011, 2.414, 19.677], [-8.222, -2.998, 19.777], [-5.194, 1.45, 19.705], [-10.439, -3.971, 19.74], [-6.284, -0.03, 20.781], [-13.881, -0.048, 20.718], [-4.595, -1.399, 20.937], [-12.266, -1.511, 20.934], [-13.46, 0.843, 23.419], [-10.977, 1.963, 23.269], [-8.476, 3.017, 23.318], [-5.898, 4.107, 23.12], [-16.026, -0.197, 23.256], [-14.557, 3.448, 23.172], [-12.084, 4.675, 23.266], [-9.609, 5.79, 23.397], [-7.036, 6.841, 23.299], [-17.17, 2.493, 23.236], [-15.334, 1.708, 25.385], [-12.8, 2.792, 25.408], [-10.266, 3.859, 25.417], [-7.71, 4.92, 25.386], [-5.207, 6.002, 25.369], [-14.177, -1.055, 25.394], [-11.65, 0.034, 25.396], [-9.15, 1.162, 25.441], [-6.597, 2.267, 25.402], [-4.088, 3.348, 25.371], [-13.483, 0.888, 27.518], [-10.955, 1.969, 27.518], [-8.427, 3.049, 27.518], [-5.899, 4.129, 27.518], [-16.012, -0.192, 27.518], [-14.613, 3.589, 27.518], [-12.085, 4.669, 27.518], [-9.557, 5.75, 27.518], [-7.028, 6.83, 27.518], [-17.141, 2.509, 27.518], [-15.312, 1.698, 29.569], [-12.784, 2.779, 29.569], [-10.256, 3.859, 29.569], [-7.728, 4.94, 29.569], [-5.199, 6.02, 29.569], [-14.183, -1.002, 29.569], [-11.654, 0.078, 29.569], [-9.126, 1.158, 29.569], [-6.598, 2.239, 29.569], [-4.07, 3.319, 29.569]]}, "run_times": ["search of a film's placings with PET-MAD (120 atoms): 99 s on 16 vCPUs (AMD EPYC).", "r²SCAN+rVV10 relaxation of a slab, 5 runs (40 to 120 atoms): 51 to 316 s each on 16 vCPUs (AMD EPYC, Intel Xeon).", "r²SCAN+rVV10 levels of a slab (120 atoms): 81 s on 16 vCPUs (AMD EPYC)."]}